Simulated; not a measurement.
{"formula": "LiEu2(CN2)Br3", "space_group": "Fd-3m", "property": "magnetic ground state among collinear orders", "method": {"name": "r²SCAN", "program": "dft", "known_error": "On compounds whose moments are Eu's in our tests, it told rightly whether a magnet has a net moment or is an antiferromagnet in 40 of 65, gave a net moment to 25 of the 51 antiferromagnets, and gave moments to all 6 that have no magnetic order. Its competing phases and elements may have used one too. Put on one zero, their energies agreed within 0.13 meV per atom in nine of ten, but about one magnetic run in fifty ended in another state."}, "notes": ["The moments are spins alone, and a site's is that within a sphere whose radius is about 0.4 of its atom's shortest bond.", "r²SCAN can make the volume of a compound of divalent Eu 5% too small.", "r²SCAN puts europium's filled 4f states too high, so the real gap may be much wider than r²SCAN's."], "caution": "Some of these results are doubtful; see the notes after them.", "values": {"magnetic_order": "ferromagnetic", "kind_of_order_is_decided_in_this_method": true, "net_moment_μB_per_formula_unit": 14.0, "magnetisation_T": 0.86, "site_moments_μB": {"Eu": 6.78}, "list_of_orders": [{"order": "parallel spins", "energy_meV_per_magnetic_atom": 0}, {"order": "spins opposed in none of the Eu–Eu pairs at 3.97 Å, 1/4 at 5.19 Å and half at 6.28 Å", "energy_meV_per_magnetic_atom": 0.8}, {"order": "spins opposed in 1/4 of the Eu–Eu pairs at 3.97 Å, 1/4 at 5.19 Å and 1/4 at 6.28 Å", "energy_meV_per_magnetic_atom": 1.5}, {"order": "spins opposed in none of the Eu–Eu pairs at 3.97 Å, all at 5.19 Å and none at 6.28 Å", "energy_meV_per_magnetic_atom": 2.3}]}, "structure": {"origin_choice": 2, "cell": {"a": 14.504}, "sites": [["Li", "16c", 0, 0, 0], ["Eu", "32e", 0.2781, 0.2781, 0.2781], ["C", "16d", 0.5, 0.5, 0.5], ["N", "32e", 0.4512, 0.4512, 0.4512], ["Br", "48f", 0.3224, 0.125, 0.125]], "relaxed_in": "r²SCAN", "starting_structure": "a calculated one from the Materials Project"}, "ground_state": {"method": "r²SCAN", "program": "dft", "energy_above_hull_meV_per_atom": 0}, "notes_on_the_results": {"notes": ["By their coarse meshes of k-points, the list's energies can be several meV off.", "The pairs that Br bridges at over 140° are Eu–Br–Eu at 6.28 Å (157°).", "This is the lowest state found from 18 collinear starts. The list's distances and energies, per Eu, are from rougher runs with fewer k-points, on the structure relaxed from parallel spins. With the full k-points, and relaxed only where that promised a gain, the best other state lies 0.8 meV per Eu higher. The list leaves out further states, from +2.3 up."]}}